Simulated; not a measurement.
{"formula": "Ag2MgSiSe3S", "space_group": "Cm", "property": "point defect", "of": {"defect": "Se vacancy", "site": ["Se", "2a", 0.6573, 0, 0.2548]}, "method": {"name": "DD-RSH-CAM supercell at one k-point, with the atoms held where r²SCAN left them after a search in PBEsol, and corrected for its size", "program": "VASP 6.6.1, with our DFT code for the band gap and the permittivities, and pydefect 0.10.1 for the correction", "known_error": "Seven anion vacancies' levels were 0.2 eV from measured ones on average."}, "notes": ["Only the nearest neighbours are listed, so longer bonds may be left out.", "The remaining notes are on the crystal's structure and ground state.", "r²SCAN puts Cu's and Ag's filled d levels too high, so such a compound's gap is typically 0.6 to 1.1 eV too narrow, and can close."], "caution": "Some of these results are doubtful; see the notes after them.", "structure": {"cell": {"a": 7.998, "b": 8.095, "c": 7.183, "beta": 123.52}, "sites": [["Ag", "4b", 0, 0.2327, 0], ["Mg", "2a", 0.4898, 0, 0.482], ["Si", "2a", 1.0006, 0, 0.4858], ["Se", "2a", 0.6573, 0, 0.2548], ["Se", "4b", 0.1082, 0.2273, 0.7121], ["S", "2a", 0.1167, 0, 0.2787]], "relaxed_in": "r²SCAN", "starting_structure": "a calculated one from the Open Quantum Materials Database"}, "values": {"host_band_gap_eV": 2.43, "stable_charges": [2, 0, -1, -2], "transition_levels": [{"charges": "+2/0", "above_valence_band_eV": 0.9, "below_conduction_band_eV": 1.53}, {"charges": "0/-1", "above_valence_band_eV": 1.93, "below_conduction_band_eV": 0.5}, {"charges": "-1/-2", "above_valence_band_eV": 2.29, "below_conduction_band_eV": 0.14}]}, "ground_state": {"method": "r²SCAN", "program": "our DFT code", "energy_above_hull_meV_per_atom": 54, "magnetic_order": "none"}, "notes_on_the_results": {"notes": ["Charges from +2 to −2 were calculated, in a supercell of 48 atoms whose images lie 10.8 Å apart. There, at one mean-value k-point, away from Γ, VASP relaxed 15 defect structures with PBEsol, and then, with r²SCAN, the best at each charge that the defect held. A relaxation stops, often at its first step in the second functional, once it is predicted to gain under 4 meV more in the first or 8 meV in the second, and that gain is counted. One that runs out of steps may have up to 50 meV left. The size correction (after Kumagai and Oba) uses a static permittivity of 8.3 to 8.6 by axis. Of two sites it is on the one that is lowest at a charge of +2, by 0.14 eV in PBEsol. Its other charges were started only there, and on another site its levels may differ.", "VASP then ran DD-RSH-CAM on five of the defect's structures and on the perfect cell, with the atoms held. Those are the states that were stable in r²SCAN or might become so, and the hybrid hasn't tested any other charge. The valence-band top is the perfect cell's highest level, moved by r²SCAN's step from its k-point to the true top, and the gap of 2.4 eV is DD-RSH-CAM's by our DFT code. DD-RSH-CAM's share of exact exchange falls from 100% at short range to 17% at long range, which is the inverse of the crystal's electronic permittivity, and is half way between at 0.4 Å.", "As the Fermi level rises through the gap, the defect's charge goes from +2 to 0, then −1, then −2. (+2/0) lies 0.90 eV above the valence-band top and 1.53 eV below the conduction-band bottom. It takes more than one electron at once (negative U), and there the charge +1 lies 0.20 eV higher. (0/−1) lies 1.93 eV above the valence-band top and 0.50 eV below the conduction-band bottom. (−1/−2) lies 2.29 eV above the valence-band top and 0.14 eV below the conduction-band bottom.", "Counting from the valence-band top, the study from r²SCAN's energies, in HSE06's gap of 1.9 eV, has (+2/0) at 0.45 eV; (0/−1) at 1.44 eV. That puts (+2/0) 1.45 eV and (0/−1) 0.47 eV below HSE06's conduction-band bottom.", "At a charge of +2, one Mg atom nearby moves 1.3 Å away from the site, and then has 1 S at 2.40 Å and 2 Se at 2.56 Å. At a charge of 0, one Ag atom nearby moves 1.9 Å towards the site, and then has 1 Si at 2.52 Å, 1 S at 2.52 Å and 1 Ag at 2.70 Å, while one other Ag atom moves 1.9 Å towards the site. At a charge of −1, with one unpaired electron and 60% of the atoms' spin on two Ag, one Si and one Mg, one Ag atom nearby moves 1.9 Å towards the site, and then has 1 Si at 2.50 Å, 1 S at 2.68 Å, 1 Ag at 2.72 Å and 1 Mg at 2.84 Å, while one other Ag atom moves 1.2 Å towards the site. At a charge of −2, one Ag atom nearby moves 1.9 Å towards the site, and then has 1 Si at 2.50 Å, 1 Ag at 2.66 Å, 1 S at 2.73 Å and 1 Mg at 2.74 Å, while one other Ag atom moves 1.3 Å.", "That near the conduction-band bottom, and at so high a charge, (−1/−2) may not lie in the gap at all, given the error of the correction for the cell's size."]}, "run_times": {"this_property": ["Our DFT code, r²SCAN DFPT permittivity and Born charges with their ground state (8 atoms, 128 k-points, further k-points of its own for the field's response): 68 s on 16 vCPUs (AMD EPYC).", "Our DFT code, RPA@r²SCAN dielectric matrix at one q-point with its ground state (8 atoms, 4 k-points, 809 empty bands, 150 eV screening cutoff): 29 s on 16 vCPUs (AMD EPYC).", "Our DFT code, DD-RSH-CAM single point (8 atoms, 75 k-points): 77 s on 16 vCPUs (AMD EPYC).", "Our DFT code, DD-RSH-CAM's screened stand-in single point with band energies (8 atoms, 75 k-points, bands at 1 k-point): 1.7 min on 16 vCPUs (AMD EPYC).", "Our DFT code, r²SCAN single point (8 atoms, 60 k-points): 12 s on 4 vCPUs (AMD EPYC).", "Our DFT code, HSE06 single point with band energies (8 atoms, 75 k-points, bands at 1 k-point): 1.7 min on 16 vCPUs (AMD EPYC).", "Our DFT code, r²SCAN single point with band energies (8 atoms, 100 k-points, bands at 4 k-points): 18 s on 4 vCPUs (AMD EPYC).", "Our DFT code, r²SCAN DFPT Γ-point phonons, permittivity and Born charges with their ground state (8 atoms, 128 k-points, further k-points of its own for the field's response): 88 s on 16 vCPUs (AMD EPYC).", "pydefect, finite-size charge corrections, 20 runs: 2 to 3 s each on 4 vCPUs, summing to 44 s.", "Its runs, timed or not, include those on the perfect crystal, and the semilocal search for the defect's structures."]}}